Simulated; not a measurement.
{"material": "amorphous Zn₅₃Sn₄₇ oxide", "nominal_atomic_percent": {"O": 59.51, "Sn": 19.03, "Zn": 21.46}, "how_its_cells_were_made": "The learned potential PET-MAD-S 1.6 cooled 6 melts of about 100 atoms (starting temperature 3300 to 3800 K) at 74 to 84 K/ps, with its pressure corrected to DFT's, to 45% of their starting temperature, and then to 300 K in a few ps. VASP, in r²SCAN+rVV10 without spin, then relaxed each glass's atoms and volume at 0 K. Springs kept the hot anions from pairing. So fast a quench leaves more disorder than a real glass has, and the composition may really crystallise or unmix.", "cell": "Number 4 of 6. One cell's values scatter about the glass's.", "atoms_in_the_cell": {"O": 60, "Sn": 19, "Zn": 22}, "structure": {"method": "A learned potential's quench, last relaxed in r²SCAN+rVV10 by our DFT code.", "cubic_cell_side_angstrom": 10.726, "positions_angstrom": {"O": [[9.43, 3.1, 9.97], [2.33, 5.92, 7.73], [4.4, 5.64, 5.83], [0.55, 0.54, 5.57], [6.33, 4.03, 6.17], [4.24, 3.78, 9.44], [9.64, 8.57, 10.4], [0.38, 1.74, 3.23], [0.1, 8.79, 4.83], [9.75, 1.02, 8.01], [2.09, 8.51, 7.51], [1.74, 6.47, 4.8], [6.59, 10.02, 5.3], [1.42, 10.55, 9.6], [0.98, 9.7, 2.36], [1.58, 7.93, 10.44], [10.09, 0.52, 0.63], [8.51, 2.4, 1.66], [8.57, 2.5, 5.02], [3.44, 0.7, 4.27], [1.24, 4.51, 2.36], [7.79, 6.4, 6.31], [7.5, 4.86, 3.63], [5.56, 6.11, 8.6], [0.5, 5.68, 10.03], [7.33, 9.21, 1.28], [9.88, 5.3, 4.76], [10.14, 8.67, 7.57], [8.33, 5.75, 9.83], [7.77, 0.21, 9.75], [3.88, 3.1, 6.69], [8.85, 3.66, 7.45], [3.82, 10.72, 6.96], [7.28, 8.27, 8.95], [3.04, 5.2, 0.48], [6.17, 4.31, 1.06], [3.92, 2.32, 1.51], [6.69, 1.38, 7.28], [5.54, 7.0, 0.72], [0.09, 7.07, 2.32], [8.55, 7.82, 4.02], [9.57, 4.63, 1.61], [10.27, 6.1, 7.56], [4.43, 9.06, 9.88], [6.87, 3.05, 9.72], [2.76, 7.44, 2.08], [1.25, 2.51, 0.29], [2.87, 3.41, 4.14], [7.86, 6.49, 1.63], [5.93, 7.41, 3.74], [8.43, 10.69, 3.15], [5.17, 9.89, 3.15], [0.88, 3.24, 5.76], [1.08, 3.3, 8.51], [2.98, 8.68, 4.84], [4.87, 8.15, 6.55], [5.86, 2.23, 4.05], [6.19, 0.98, 1.04], [4.59, 4.89, 3.2], [4.58, 1.03, 9.45]], "Sn": [[8.03, 4.14, 0.35], [8.21, 4.45, 5.65], [0.54, 9.61, 0.41], [4.5, 9.93, 5.22], [10.69, 2.89, 1.69], [1.51, 8.11, 3.56], [7.84, 7.68, 0.06], [5.16, 2.49, 10.72], [6.02, 5.93, 2.41], [3.05, 7.1, 6.22], [10.2, 4.51, 8.73], [8.06, 1.94, 8.57], [8.15, 0.41, 1.13], [4.73, 3.78, 4.89], [0.84, 7.28, 8.58], [7.06, 9.13, 3.46], [1.85, 1.78, 4.65], [9.2, 6.13, 3.07], [1.42, 6.21, 1.05]], "Zn": [[0.44, 1.52, 9.47], [7.06, 1.2, 5.41], [2.35, 3.74, 10.01], [10.1, 2.0, 6.27], [10.33, 10.51, 3.71], [3.97, 8.18, 0.82], [9.49, 7.58, 5.88], [6.01, 6.82, 5.59], [4.75, 1.57, 7.58], [2.16, 4.02, 7.07], [4.77, 5.55, 10.3], [7.54, 2.83, 3.27], [5.3, 8.06, 8.44], [1.1, 4.71, 4.41], [4.77, 1.04, 2.72], [7.48, 6.35, 8.18], [3.17, 3.96, 2.18], [5.83, 10.41, 10.14], [8.95, 9.65, 8.71], [3.11, 10.13, 8.71], [4.99, 4.54, 7.65], [0.81, 9.63, 6.5]]}}, "density": {"method": "The volume that VASP's r²SCAN+rVV10 gave after the learned potential's quench.", "known_error": "It was 4% from the measured density (root mean square) in 45 oxide glasses and dense films.", "g_per_cm3": 6.26}, "thermal_conductivity": {"method": "Calculated by the harmonic theory of Allen and Feldman, in r²SCAN+rVV10 without spin, by our plane-wave PAW DFT code. That relaxed the cell's atoms again at its volume, to 0.003 eV/Å, and found its force constants by perturbation theory, at 500 eV and Γ. They were interpolated to 4×4×4 wavevectors, with the long-ranged forces of the Born charges. A mode's diffusivity sums its couplings to the others by the heat flux, and we gave that sum's delta function a Gaussian's standard deviation of 1 meV, which is four spacings of the lower half of the modes. The modes have Bose–Einstein statistics, and the structure is frozen at every temperature. Anharmonicity, the long free paths of sound waves, any electrons' heat and a film's interfaces are left out.", "known_error": "It usually reads low, and it failed its check on films. For about 55 bulk oxide glasses at room temperature, it gave a median 0.8 of the measured value, and 0.65 to 1.1 for eight in ten. About a quarter of those were measured as diffusivities, which we multiplied by our own heat capacities. For 19 oxide and nitride films the median was 0.8 too, but that range was 0.5 to 1.6, and it predicted the changes between one laboratory's films no better than assuming none. In–Zn and In–Ga–Zn oxides read 0.45 to 0.75, and no oxide of Hf or Zr could be checked. Other temperatures are nearly unchecked, and the cold values can be much lower still, as Si₃N₄'s was at 100 K.", "at_300_k_w_per_m_k": 0.805, "along_x_y_and_z_at_300_k_w_per_m_k": [0.787, 0.785, 0.843], "by_temperature_w_per_m_k": {"100 K": 0.438, "150 K": 0.584, "200 K": 0.686, "250 K": 0.756, "300 K": 0.805, "400 K": 0.864, "500 K": 0.896, "600 K": 0.915}}, "dielectric_response": {"method": "Perturbation theory in r²SCAN+rVV10 by our DFT code, on a shifted 2×2×2 mesh, with the ions' part from the harmonic modes at Γ. One soft mode can dominate that part in a cell.", "known_error": "These weren't themselves checked against measurements. In 356 oxide cells both constants were a median 2% above those of a method in VASP, whose static constant erred by about 25% against measured oxides. That one was 1.6 to 1.8 times too high for five of nine films with much La or Zr, and only 0.4 to 0.6 of the four highest measured constants, those of Nb₂O₅, SrTa₂O₆, LaLuO₃ and a bismuth borate.", "electronic_dielectric_constant": 4.26, "static_dielectric_constant": 15.0, "mean_born_charges_e": {"O": -2.07, "Sn": 3.99, "Zn": 2.2}}, "run_times": ["r²SCAN+rVV10 relaxation, perturbation theory with a field and Allen–Feldman sums in our DFT code (101 atoms): 637 s on 16 vCPUs (AMD EPYC)."]}